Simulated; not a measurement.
{"formula": "SrCu10In", "space_group": "Pmmm", "property": "relaxed structure and formation energy", "method": {"name": "r²SCAN", "program": "dft", "known_error": "On alloys and other crystals with few anions or none in our tests, it missed measured formation enthalpies by 0.05 eV per atom and volumes by 1.5% on average. Its competing phases and elements may have used any of our builds. Put on one zero, their energies agreed within 0.13 meV per atom in nine of ten, but about one magnetic run in fifty ended in another state."}, "notes": ["A learned potential took the relaxation's first steps, and DFT finished it. No distortion of lower symmetry was looked for, except any that an order of spins or orbitals brings, so the crystal may be unstable against one.", "The hull is built from a list of measured and predicted phases of these elements, in the same method. Most of those were relaxed by a learned potential and then loosely by DFT, which in a few left the potential's cell as it was.", "In our tests the cohesive energies of 22 transition metals missed by 0.4 eV per atom on average, and a compound carries its elements' errors in proportion.", "The states at the Fermi level are averaged over about 0.1 eV.", "A label such as Cu1 counts that element's sites, in the structure's order.", "The formation energy is relative to fcc Sr (ferromagnetic in r²SCAN, unlike the real metal; the moments lower that metal by about 8 meV per Sr atom), fcc Cu and tetragonal In.", "Our list of phases has no other structure of this formula, so none was compared."], "values": {"formation_energy_eV_per_atom": -0.001, "energy_above_hull_meV_per_atom": 95, "cohesive_energy_eV_per_atom": 3.6, "band_gap_eV": 0.0, "states_at_fermi_level_per_eV_per_atom": 0.34, "unenhanced_sommerfeld_coefficient_mJ_per_K2_per_mol_of_atoms": 0.79, "density_g_per_cm3": 7.88, "volume_Å3_per_atom": 14.71, "magnetic_order": "none", "dimensions_of_bonding": 3, "is_polar": false, "nearest_neighbours_Å": {"Cu–Cu": 2.43, "Cu–In": 2.69, "Sr–Cu": 2.99}, "neighbours": {"Sr": "18 Cu at 2.99 to 3.28 Å", "Cu1": "8 Cu (4 at 2.43 and 4 at 2.46 Å) and 4 In at 3.21 Å [distorted icosahedron]", "Cu2": "8 Cu (4 at 2.56 and 4 at 2.63 Å) and 4 Sr at 3.21 Å [distorted icosahedron]", "Cu3": "9 Cu at 2.43 to 2.84 Å, 2 In at 2.82 Å and 1 Sr at 3.03 Å", "Cu4": "8 Cu (4 at 2.45, 2 at 2.63 and 2 at 2.84 Å), 1 In at 2.69 Å and 2 Sr at 2.99 Å", "Cu5": "8 Cu at 2.45 to 2.56 Å, 2 In at 3.19 Å and 2 Sr at 3.28 Å [distorted icosahedron]", "In": "18 Cu (6 at 2.69 to 2.82 and 12 at 3.19 to 3.21 Å)"}, "lowest_mixture_of_other_formulas": [{"formula": "SrCu13", "space_group": "Fm-3c", "share_of_atoms": 0.583, "formation_energy_eV_per_atom": -0.031, "structure_is_by_analogy": true}, {"formula": "Cu", "share_of_atoms": 0.292}, {"formula": "SrIn2", "space_group": "P6_3/mmc", "share_of_atoms": 0.125, "formation_energy_eV_per_atom": -0.621, "structure_is_from": "the Materials Project"}], "energy_above_that_mixture_meV_per_atom": 95}, "structure": {"cell": {"a": 4.072, "b": 4.97, "c": 8.72}, "sites": [["Sr", "1a", 0, 0, 0], ["Cu", "1d", 0.5, 0, 0.5], ["Cu", "1f", 0.5, 0.5, 0], ["Cu", "2q", 0, 0, 0.3477], ["Cu", "2r", 0, 0.5, 0.191], ["Cu", "4v", 0.5, 0.2515, 0.2569], ["In", "1g", 0, 0.5, 0.5]], "relaxed_in": "r²SCAN", "before_relaxation": {"source": "a calculated one from the Alexandria database", "space_group": "Pmmm", "cell": {"a": 4.076, "b": 5.06, "c": 8.822}, "sites": [["Sr", "1a", 0, 0, 0], ["Cu", "1d", 0.5, 0, 0.5], ["Cu", "1f", 0.5, 0.5, 0], ["Cu", "2q", 0, 0, 0.3469], ["Cu", "2r", 0, 0.5, 0.1876], ["Cu", "4v", 0.5, 0.2515, 0.2564], ["In", "1g", 0, 0.5, 0.5]]}}, "notes_on_the_results": {"notes": ["No lower state came from starting with parallel spins."]}, "run_times": {"relaxation_and_ground_state": ["The learned potential PET-MAD, first guess at the structure, which DFT may not use (12 atoms): 15 s on 4 vCPUs (AMD EPYC).", "r²SCAN single point, 5 runs (12 atoms): from 26 s (48 k-points, spin-polarised) to 71 s (504 k-points) on 4 vCPUs (Intel Xeon), summing to 3.5 min.", "r²SCAN relaxation (12 atoms, 210 k-points, 5 steps): 16 s on 16 vCPUs (Intel Xeon).", "r²SCAN single point with band energies (12 atoms, 252 k-points, bands at 236 k-points): 21 s on 16 vCPUs (Intel Xeon).", "Together these used 25 vCPU-minutes."]}}